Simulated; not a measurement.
{"formula": "Sr3Ir4Sn4", "space_group": "I-43m", "property": "orbital make-up of the electronic states", "method": {"name": "r²SCAN, with Löwdin's projections of the states", "program": "our DFT code", "known_error": "In our tests on 61 crystals, our DFT code and VASP agreed within 0.05 eV on a centre and 1 point on a share nine times in ten, but another choice of orbitals often changes a share by 10 to 60% of itself, and typically moves a centre by 0.1 eV, or by 0.3 for an early metal's d and 0.7 for a metal's p."}, "notes": ["Our DFT code projects the states on free atoms' orbitals, made orthogonal by Löwdin's method, and our own script averages over energy, so counts and shares are approximate.", "A shell's centre is the mean energy of the middle 80% of its filled states, over all its element's atoms, and its marks are the means around their 10% and 90% points. Its count includes its share of the bonds, so a formally empty shell has one too.", "Energies are from the Fermi level, and states are counted down to −12 eV, or −17 for Sn 5s and Sn 5p. A shell may have gaps between its marks, so its centre is a mean and needn't be a level. Weight in a distant band can pull a mark far out, and the centre too.", "Densities of states are of both spins, and are converged to about 5%, except beside narrow peaks and in dips. Those at the Fermi level are averaged over about 0.1 eV, so beside a steep edge they take in its tail.", "The rest of the states lies in shells that aren't named, such as most elements' outer s, or in no orbital, as between the atoms. Most metals' empty p shells aren't projected on, so their neighbours' counts and shares take in part of that weight.", "The empty d shell of Sr is projected on for the shares, and not for the counts.", "The d shell of Sr is wide enough to take in part of the neighbours' states, so its weight at the Fermi level can be too high.", "These states are calculated without spin–orbit coupling, which would split Ir 5d and Sn 5p."], "structure": {"cell": {"a": 8.113}, "sites": [["Sr", "6b", 0, 0.5, 0.5], ["Ir", "8c", 0.1248, 0.1248, 0.1248], ["Sn", "8c", 0.3074, 0.3074, 0.3074]], "relaxed_in": "r²SCAN", "starting_structure": "a calculated one from the Materials Project"}, "values": {"filled_shells": {"Ir 5d": {"electrons_per_atom": 8.2, "centre_eV": -2.61, "lower_mark_eV": -4.8, "upper_mark_eV": -0.9}, "Sn 5s": {"electrons_per_atom": 1.5, "centre_eV": -7.82, "lower_mark_eV": -9.2, "upper_mark_eV": -3.3}, "Sn 5p": {"electrons_per_atom": 3.1, "centre_eV": -2.94, "lower_mark_eV": -5.1, "upper_mark_eV": -0.6}}, "states_at_the_fermi_level_per_eV_per_atom": 0.69, "mean_states_per_eV_per_atom_in_ranges_from_the_fermi_level": {"−1.5 to 0 eV": 0.58, "−0.3 to 0 eV": 0.59, "0 to 0.3 eV": 0.36, "0 to 1.5 eV": 0.4}, "shares_at_the_fermi_level_percent": {"Ir 5d": 40, "Sn 5p": 25, "Sr 4d": 20, "Sn 5s": 4, "the rest": 11}, "states_at_the_fermi_level_per_eV_per_atom_of_its_element": {"Sr 4d": 0.51, "Ir 5d": 0.75, "Sn 5s": 0.071, "Sn 5p": 0.48}}, "ground_state": {"method": "r²SCAN", "program": "our DFT code", "energy_above_hull_meV_per_atom": 0, "magnetic_order": "none"}, "notes_on_the_results": {"notes": ["Within 1.5 eV of the Fermi level the density of states, per eV and atom and averaged over about 0.1 eV, is highest (1.54) at +1.30 eV. It stays above half of that from +1.18 to +1.43 eV. Unaveraged, it is under 0.002, as in a gap or a very light band, from about +0.79 to +1.04 eV."]}, "run_times": {"this_property": ["Our DFT code, r²SCAN single point with density of states, 2 runs (11 atoms, 6×6×6 k-mesh, 12×12×12 k-mesh for the density of states): 17 to 18 s each on 16 vCPUs (AMD EPYC).", "Of these, the runs added for the analysis of the shells used 4.8 vCPU-minutes.", "Of these, the runs added for the analysis of the Fermi level used 4.5 vCPU-minutes."]}}